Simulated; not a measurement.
{"formula": "LaYMn2Si4", "space_group": "Pm", "property": "magnetic ground state among collinear orders", "method": {"name": "r²SCAN", "program": "dft", "known_error": "On metals of V to Ni other than oxides and halides in our tests, it told rightly whether a magnet has a net moment or is an antiferromagnet in 82 of 96, made strong magnets' net moments 14% too large on average, and gave moments to 13 of 22 that have no magnetic order. Its competing phases and elements may have used any of our builds. Put on one zero, their energies agreed within 0.13 meV per atom in nine of ten, but about one magnetic run in fifty ended in another state."}, "notes": ["The moments are spins alone, and a site's is that within a sphere whose radius is about 0.4 of its atom's shortest bond.", "A label such as Mn1 counts that element's sites, in the structure's order.", "Plain r²SCAN's moments in the antiferromagnetic metals that we tested were about right where the measured ones are large, but 1 to 2 μB too high where those are about 2 μB or less. Plain r²SCAN also gives moments, small or large, to many metals that have no magnetic order."], "caution": "Some of these results are doubtful; see the notes after them.", "values": {"magnetic_order": "antiferromagnetic", "kind_of_order_is_decided_in_this_method": true, "net_moment_μB_per_formula_unit": 0.0, "site_moments_μB": {"Mn1": [2.82, -2.82], "Mn2": [3.03, -3.03], "Si1": [0.03, -0.03], "Si4": [0.04, -0.04]}, "list_of_orders": [{"order": "the ground state's order (spins opposed in none of the Mn1–Mn2 pairs at 3.02 Å, all at 4.34 Å and all at 6.76 Å)", "energy_meV_per_magnetic_atom": -151}, {"order": "spins opposed in none of the Mn1–Mn2 pairs at 3.02 Å, all at 4.34 Å and none at 6.76 Å", "energy_meV_per_magnetic_atom": -141}, {"order": "spins opposed in all of the Mn1–Mn2 pairs at 3.02 Å, all at 4.34 Å and all at 6.76 Å", "energy_meV_per_magnetic_atom": -65}, {"order": "spins opposed in all of the Mn1–Mn2 pairs at 3.02 Å, all at 4.34 Å and none at 6.76 Å", "energy_meV_per_magnetic_atom": -52}, {"order": "parallel spins", "energy_meV_per_magnetic_atom": 0}]}, "structure": {"cell": {"a": 4.568, "b": 3.883, "c": 8.445, "beta": 99.49}, "sites": [["La", "1a", 0, 0, 0], ["Y", "1b", 0.1234, 0.5, 0.391], ["Mn", "1a", 0.6688, 0, 0.5786], ["Mn", "1b", 0.4544, 0.5, 0.802], ["Si", "1a", 0.2026, 0, 0.6597], ["Si", "1a", 0.596, 0, 0.2875], ["Si", "1b", 0.5329, 0.5, 0.1133], ["Si", "1b", 0.9193, 0.5, 0.7163]], "relaxed_in": "r²SCAN", "starting_structure": "a calculated one from the Open Quantum Materials Database"}, "ground_state": {"method": "r²SCAN", "program": "dft", "energy_above_hull_meV_per_atom": 28}, "notes_on_the_results": {"notes": ["By their coarse meshes of k-points, the list's energies can be several meV off.", "Spins are parallel out to 3.88 Å, and opposed in all of the Mn1–Mn2 pairs at 4.24 Å and in all of the Mn1–Mn1 pairs at 4.57 Å. The spins form alternating (101) layers, 3.7 Å apart.", "This is the lowest state found from 11 collinear starts. The list's distances and energies, per Mn, are from rougher runs with fewer k-points, on the structure relaxed from parallel spins. With the two compared states relaxed and with the full k-points, this state lies 165 meV per Mn below parallel spins. The list leaves out further states, from −20 up."]}}